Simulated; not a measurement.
{"formula": "Ag2F3", "space_group": "C2/c", "property": "dielectric response", "method": {"name": "r²SCAN finite displacements for the vibrations and the Born charges, by forces and Berry phases, and HSE06 perturbation theory for the electronic permittivity, at 0 K, in its magnetic order and averaged over that order's domains", "program": "dft", "known_error": "In our tests of this method on magnetic insulators in which HSE06 gave a value, most of them with a U, the electronic permittivity was typically 5% from the measured one (12 crystals, whose mean errors reached 10%), and the static one typically 7% (15, many measured at room temperature, whose mean errors reached 21%), but no tested crystal had a moment on a 4d or 5d metal."}, "notes": ["Perturbation theory here doesn't take r²SCAN with spin, so the electronic permittivity is HSE06's, on the same structure.", "The indices and the reflectance, at normal incidence, hold well below the gap and above the vibrations, and the polarisability is by Clausius and Mossotti's relation. A single permittivity is a mean over directions, and the single index and the reflectance follow from the mean electronic permittivity. The principal indices are listed lowest first, and the birefringence is their spread.", "Tensors have x along a and y in the plane of a and b, and a Born tensor is that of the atom at its site's listed position, with a row for each direction of the field. An element's sites are numbered in the structure's order.", "The listed frequencies are harmonic, at Γ and transverse, with each degenerate set given once. Stability away from Γ wasn't calculated.", "The remaining notes are on the crystal's structure and ground state.", "r²SCAN can choose the wrong magnetic order, or give one to a crystal that really has none."], "caution": "Some of these results are doubtful; see the notes after them.", "values": {"static_permittivity": 10.6, "electronic_permittivity": 3.63, "ionic_permittivity": 6.96, "refractive_index": 1.91, "principal_refractive_indices": [1.763, 1.869, 2.072], "birefringence": 0.31, "reflectance_below_the_gap": 0.097, "electronic_polarisability_Å3_per_formula_unit": 8.15, "static_permittivity_tensor": [[15.6, 0, -4.02], [0, 7.18, 0], [-4.02, 0, 8.99]], "electronic_permittivity_tensor": [[3.57, 0, 0.23], [0, 3.11, 0], [0.23, 0, 4.22]], "born_charges_e": [{"site": "Ag1", "mean": 2.19, "tensor": [[2.25, 0.44, -0.09], [0.33, 1.43, -0.33], [-0.03, -0.35, 2.89]]}, {"site": "Ag2", "mean": 1.3, "tensor": [[1.3, 0, 0.19], [0, 1.19, 0], [0.02, 0, 1.42]]}, {"site": "F1", "mean": -1.18, "tensor": [[-1.61, 0, -0.65], [0, -0.81, 0], [-0.68, 0, -1.12]]}, {"site": "F2", "mean": -1.15, "tensor": [[-0.97, -0.1, 0.27], [-0.15, -0.91, 0.43], [0.34, 0.27, -1.59]]}], "infrared_active_frequencies_cm-1": [50, 50, 89, 99, 115, 125, 134, 155, 170, 243, 258, 274, 406, 420, 439], "permittivity_that_each_adds": [2.99, 0.66, 0.16, 0.05, 1.28, 0.06, 0.19, 0.02, 0.17, 0.13, 0.38, 0.05, 0.4, 0.1, 0.33], "other_optical_frequencies_cm-1": [30, 46, 73, 87, 106, 151, 195, 233, 234, 281, 325, 372], "highest_polar_longitudinal_frequency_cm-1": 498}, "structure": {"cell": {"a": 9.517, "b": 6.354, "c": 5.746, "beta": 122.72}, "sites": [["Ag", "4c", 0.25, 0.25, 0], ["Ag", "4e", 0, 0.2426, 0.25], ["F", "4e", 0, 0.8639, 0.25], ["F", "8f", 0.2059, 0.4059, 0.6471]], "relaxed_in": "r²SCAN", "starting_structure": "a calculated one from the Alexandria database"}, "ground_state": {"method": "r²SCAN", "program": "dft", "energy_above_hull_meV_per_atom": 18, "magnetic_order": "antiferromagnetic", "kind_of_order_is_decided_in_this_method": false}, "notes_on_the_results": {"notes": ["Those differ slightly, which adds to the error of any difference between the runs, and can by itself fail a check.", "Of the 6.96 that the ions add to the mean permittivity, 2.99 comes from the vibration at 50 cm⁻¹ (kinetic energy 82% Ag and 18% F), 1.28 from that at 115 cm⁻¹ (72% F and 28% Ag) and 0.66 from that at 50 cm⁻¹ (54% Ag and 46% F). The polar vibrations' mean frequency, weighted by what each adds and taken over inverse squares, is 66 cm⁻¹.", "The lowest optical vibration's kinetic energy is 67% F and 33% Ag, and the highest one's 85% F and 15% Ag.", "Where the gap without exact exchange is narrow or closed, as it is here, HSE06's electronic permittivity can be far off.", "The structure's symmetry forbids piezoelectricity.", "For comparison, the crystal was relaxed again and calculated wholly in PBEsol, with a U of 5 eV on Ag. Its volume there is 2.2% larger, and its space group is P-1. Its gap on the k-mesh is then 1.22 eV. That gives a mean electronic permittivity of 4.39 and a static one of 11.0, with the lowest vibration at 39 cm⁻¹. That relaxation, and any run in PBEsol with phonons or Berry phases, count in this record's times, but not in its values.", "The remaining notes are on the crystal's structure and ground state.", "The crystal's relaxation began in space group R-3 with 10 atoms in the primitive cell, and didn't keep that symmetry.", "The magnetic order is undecided, since the states that were compared may fill their orbitals differently.", "Against the structure on which the magnetic orders were first compared, the lowest one's relaxation strains the crystal by up to 4.7% and shifts atoms by up to 0.25 Å.", "Without a U, the gap in r²SCAN of a compound with moments on an open d shell can be several times too narrow."]}, "run_times": {"this_property": ["r²SCAN finite-difference Γ-point phonons with their ground state (20 atoms, 126 k-points, spin-polarised): 21 min on 16 vCPUs (AMD EPYC).", "r²SCAN single point with Berry-phase polarisation, 31 runs (20 atoms, 210 k-points, spin-polarised): 37 to 69 s each on 16 vCPUs (AMD EPYC), summing to 31 min.", "HSE06 single point (20 atoms, 32 k-points, spin-polarised): 69 s on 16 vCPUs (AMD EPYC).", "HSE06 DFPT permittivity and Born charges with their ground state (20 atoms, 32 k-points, further k-points of its own for the field's response, spin-polarised): 13 min on 32 vCPUs (AMD EPYC).", "r²SCAN finite-difference Γ-point phonons with their ground state (20 atoms, 540 k-points, spin-polarised): 3.1 h on 16 vCPUs (AMD EPYC).", "PBEsol+U single point, 4 runs (20 atoms, spin-polarised): from 10 s (24 k-points, light settings) to 18 s (36 k-points) on 4 vCPUs (AMD EPYC), summing to 61 s.", "PBEsol+U single point (20 atoms, 140 k-points, spin-polarised): 25 s on 16 vCPUs (AMD EPYC).", "PBEsol+U search for the lowest filling of the orbitals, 2 runs (20 atoms, 12 k-points, spin-polarised, light settings): 11 to 22 s each on 4 vCPUs (AMD EPYC).", "PBEsol+U relaxation (20 atoms, 36 k-points, spin-polarised, 17 steps): 58 s on 16 vCPUs (AMD EPYC).", "PBEsol+U single point with band energies, 3 runs (20 atoms, 140 k-points, spin-polarised): from 24 s (bands at 15 k-points) to 48 s (bands at 139 k-points) on 16 vCPUs (AMD EPYC), summing to 97 s.", "PBEsol+U DFPT Γ-point phonons, permittivity and Born charges with their ground state (20 atoms, 72 k-points, further k-points of its own for the field's response, spin-polarised): 5.2 min on 16 vCPUs (AMD EPYC).", "PBEsol+U DFPT Γ-point phonons with their ground state (20 atoms, 288 k-points, spin-polarised): 17 min on 16 vCPUs (AMD EPYC).", "Together these used 77 vCPU-hours."]}}